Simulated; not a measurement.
{"formula": "LaRhPdSn2", "space_group": "P2_1/m", "property": "relaxed structure and formation energy", "method": {"name": "r²SCAN", "program": "dft", "known_error": "On alloys and other crystals with few anions or none in our tests, it missed measured formation enthalpies by 0.05 eV per atom and volumes by 1.5% on average. Its competing phases and elements may have used any of our builds. Put on one zero, their energies agreed within 0.13 meV per atom in nine of ten, but about one magnetic run in fifty ended in another state."}, "notes": ["A learned potential took the relaxation's first steps, and DFT finished it. No distortion of lower symmetry was looked for, except any that an order of spins or orbitals brings, so the crystal may be unstable against one.", "The values with spin–orbit coupling rest on a further run, with no atom moved. All the others leave it out.", "The hull is built from a list of measured and predicted phases of these elements, in the same method. Most of those were relaxed by a learned potential and then loosely by DFT, which in a few left the potential's cell as it was.", "In our tests the cohesive energies of 22 transition metals missed by 0.4 eV per atom on average, and a compound carries its elements' errors in proportion.", "The states at the Fermi level are averaged over about 0.1 eV.", "A label such as Sn1 counts that element's sites, in the structure's order.", "The formation energy is relative to double hcp La, fcc Rh, fcc Pd (ferromagnetic in r²SCAN, unlike the real metal; the moments lower that metal by about 10 meV per Pd atom) and grey Sn.", "Our list of phases has no other structure of this formula, so none was compared.", "r²SCAN puts grey tin, the reference for Sn, about 0.1 eV per atom too far below white tin, the metal (against the real difference in Mehl et al., arXiv:2010.07168). So a metal's formation energy can be about 0.1 eV too high for each Sn atom, as our fit to measured intermetallics also finds, with a wide scatter. That changes its energy above the hull only where elemental Sn is a competing phase."], "structure": {"cell": {"a": 4.691, "b": 4.651, "c": 10.252, "beta": 91.99}, "sites": [["La", "2e", 0.2392, 0.25, 0.2479], ["Rh", "2e", 0.2643, 0.25, 0.6244], ["Pd", "2e", 0.7971, 0.25, 0.0015], ["Sn", "2e", 0.2844, 0.25, 0.8752], ["Sn", "2e", 0.7548, 0.25, 0.5009]], "relaxed_in": "r²SCAN", "before_relaxation": {"source": "a calculated one from the Open Quantum Materials Database", "space_group": "P2_1/m", "cell": {"a": 4.672, "b": 4.657, "c": 10.434, "beta": 90.95}, "sites": [["La", "2e", 0.242, 0.25, 0.249], ["Rh", "2e", 0.2549, 0.25, 0.6247], ["Pd", "2e", 0.7768, 0.25, 0.0002], ["Sn", "2e", 0.27, 0.25, 0.8721], ["Sn", "2e", 0.7503, 0.25, 0.5003]]}}, "values": {"formation_energy_eV_per_atom": -0.846, "energy_above_hull_meV_per_atom": 0, "cohesive_energy_eV_per_atom": 4.84, "band_gap_eV": 0.0, "states_at_fermi_level_per_eV_per_atom": 0.56, "unenhanced_sommerfeld_coefficient_mJ_per_K2_per_mol_of_atoms": 1.33, "density_g_per_cm3": 8.7, "volume_Å3_per_atom": 22.35, "magnetic_order": "none", "formation_energy_with_spin_orbit_eV_per_atom": -0.844, "band_gap_with_spin_orbit_eV": 0.0, "states_at_fermi_level_with_spin_orbit_per_eV_per_atom": 0.57, "dimensions_of_bonding": 3, "is_polar": false, "nearest_neighbours_Å": {"Rh–Sn": 2.57, "Pd–Sn": 2.67, "La–Pd": 3.21}, "neighbours": {"La": "4 Pd (1 at 3.21, 2 at 3.46 and 1 at 3.70 Å), 8 Sn at 3.47 to 3.58 Å and 4 Rh (2 at 3.51 and 2 at 3.59 Å) [1 more Sn at 3.83 Å]", "Rh": "5 Sn (1 at 2.57, 3 at 2.66 and 1 at 2.67 Å) and 4 La (2 at 3.51 and 2 at 3.59 Å)", "Pd": "4 Sn (1 at 2.67, 2 at 2.68 and 1 at 2.69 Å), 2 Pd at 3.01 Å and 4 La (1 at 3.21, 2 at 3.46 and 1 at 3.70 Å) [2 more Pd at 3.63 Å]", "Sn1": "1 Rh at 2.57 Å, 4 Pd (1 at 2.67, 2 at 2.68 and 1 at 2.69 Å) and 4 La (2 at 3.49 and 2 at 3.58 Å) [1 more La at 3.83 Å]", "Sn2": "4 Rh (3 at 2.66 and 1 at 2.67 Å), 4 Sn (2 at 3.27 and 2 at 3.33 Å) and 4 La (2 at 3.47, 1 at 3.48 and 1 at 3.51 Å)"}, "lowest_mixture_of_other_formulas": [{"formula": "LaPd2Sn2", "space_group": "P4/nmm", "share_of_atoms": 0.5, "formation_energy_eV_per_atom": -0.861, "structure_is_by_analogy": true}, {"formula": "LaRh2Sn2", "space_group": "P4/nmm", "share_of_atoms": 0.5, "formation_energy_eV_per_atom": -0.813, "structure_is_from": "OQMD"}], "energy_above_that_mixture_meV_per_atom": -9}, "notes_on_the_results": {"notes": ["The relaxed crystal is itself among the listed phases, one from OQMD.", "No lower state came from starting with parallel or opposed spins."]}, "run_times": {"relaxation_and_ground_state": ["The learned potential PET-MAD, first guess at the structure, which DFT may not use (10 atoms): 9 s on 4 vCPUs (AMD EPYC).", "r²SCAN single point, 11 runs: from 14 s (10 atoms, 144 k-points, light settings) to 95 s (20 atoms, 72 k-points, spin-polarised, light settings) on 4 vCPUs, summing to 5.9 min.", "r²SCAN single point (20 atoms, 72 k-points, spin-polarised, light settings): 20 s on 16 vCPUs (AMD EPYC).", "r²SCAN relaxation (10 atoms, 160 k-points, 5 steps): 78 s on 4 vCPUs (Intel Xeon Platinum 8259CL).", "r²SCAN single point with band energies (10 atoms, 196 k-points, bands at 303 k-points): 13 s on 16 vCPUs (AMD EPYC).", "r²SCAN single point with density of states (10 atoms, 96 k-points, 768-point k-mesh for the density of states): 39 s on 4 vCPUs (Intel Xeon 6975P-C).", "r²SCAN+SOC single point with density of states (10 atoms, 96 k-points, 768-point k-mesh for the density of states): 34 s on 16 vCPUs (AMD EPYC).", "Together these used 50 vCPU-minutes."]}}